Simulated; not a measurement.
{"formula": "YSc3Ga2", "space_group": "Immm", "property": "Bader charges", "method": {"name": "r²SCAN, with Bader's analysis of the density", "program": "our DFT code", "known_error": "In our tests on over 100 crystals, our DFT code's and VASP's mean charges of an element differed by 0.01 e in the median, and by about 0.3 e at most, in perchlorates, where our DFT code's match a calculation with all the electrons."}, "notes": ["Sites are numbered by element in the order of the structure's list, and are given only where an element's atoms differ by 0.05 e or more.", "A Bader charge is not an oxidation state: in a salt it's usually smaller, and in an alloy it also counts how the atoms share the space.", "Our own script averages the atoms' charges, and gives any maximum of the density on a bond between two like atoms of a non-metal or metalloid to those atoms.", "Electrons between the atoms, as in an electride, count as an atom's unless the density has a maximum there."], "caution": "The crystal's structure or ground state is in some doubt; see the notes after the results.", "values": {"mean_charges_e": {"Y": 1.39, "Sc": 1.19, "Ga": -2.48}, "charges_of_unlike_sites_e": {"Sc1": 1.13, "Sc2": 1.21, "Ga1": -2.23, "Ga2": -2.73}, "mean_basin_volumes_Å3": {"Y": 18.3, "Sc": 15.9, "Ga": 35.8}}, "structure": {"cell": {"a": 4.31, "b": 8.952, "c": 14.275}, "sites": [["Y", "4i", 0, 0, 0.1262], ["Sc", "4g", 0, 0.3321, 0], ["Sc", "8l", 0, 0.1944, 0.3274], ["Ga", "4h", 0, 0.356, 0.5], ["Ga", "4j", 0.5, 0, 0.2887]], "relaxed_in": "r²SCAN", "starting_structure": "a calculated one from the Alexandria database"}, "ground_state": {"method": "r²SCAN", "program": "our DFT code", "energy_above_hull_meV_per_atom": 93, "magnetic_order": "ferromagnetic"}, "notes_on_the_results": {"notes": ["The remaining notes are on the crystal's structure and ground state.", "Another structure of this formula, one from Alexandria in space group Pmc2_1, lies 63 meV per atom below the crystal.", "DFT often gives a metal weak moments that the real one lacks, so this one's may not be real."]}, "run_times": {"this_property": ["Our DFT code, r²SCAN single point with Bader charges (12 atoms, 400 k-points, spin-polarised): 82 s on 16 vCPUs (Intel Xeon)."]}}